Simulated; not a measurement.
{"fragment": "CH3NC(CH3)NCH", "formula": "C4H7N2", "face": "Co(0001)", "about": "Part of a network of reactions for the thermal atomic layer deposition of Co on itself. The slab was cut from the crystal at rev-vdW-DF2's lattice (a = 2.478, c = 4.003 Å), and is 6.0 Å thick, with its lowest 50% of atoms held. It's a magnet in rev-vdW-DF2, with up to 1.7 μB on an atom, and the learned potentials that proposed its structures take no spin. In rev-vdW-DF2's tests of this slab with Cl, CO and an adatom, a finer k-mesh than the energies' moved an energy of adsorption by up to 0.02 eV (1.2%), a wider cell (where the site was the same) by 0.01 eV (0.7%), and more held layers by 0.02 eV (0.9%), where the percentages are of those energies' mean size. r²SCAN+rVV10 makes the clean slab a stronger magnet than rev-vdW-DF2 does (1.80 μB an atom against 1.67), and can stand apart on it: counted from CH₄ and H₂, it puts a C atom 0.67 eV higher, against at most 0.13 on the pure metals without spin.", "method": "Plane-wave PAW DFT. rev-vdW-DF2 made the structures and vibrations, from starts that learned potentials proposed, and r²SCAN+rVV10, optB88-vdW and RPBE are single points on those structures. optB88-vdW is close kin to rev-vdW-DF2, so their agreement shows little, and RPBE has no dispersion, so it binds large fragments too weakly. A star marks what is adsorbed. Each fragment is alone in its cell on a clean face, where a film that grows is crowded and rough. Energies are electronic, with no zero-point energy unless they say so. The slab is Co64, with its lowest 32 atoms held, in a cell of 0.85 nm² by 22.5 Å, with a dipole correction. Its k-mesh is 2×2 shifted for structures and 3×3 shifted for energies, which are extrapolated from a Gaussian smearing of 0.2 eV. Each energy had a search for lower electronic states. rev-vdW-DF2's also tested for a magnet, and the other methods have spin only where it found one. Free molecules and solids were relaxed in rev-vdW-DF2 too, in cells and meshes of their own, and each method has one cutoff for them and the slab. Atoms count as bonded within 1.22 times the sum of their covalent radii plus 0.1 Å, and hollows of different stacking aren't told apart. Wavenumbers are with the slab held still, so by the reduced mass the stretch of a bond to one of its atoms is too low, by up to about half where that atom is much the lighter.", "search": "The learned potential PET-MAD relaxed 112 starts, which were made by docking it at random sites. It then tried 96 changes to the lowest. Another learned potential relaxed 144 more starts. DFT relaxed 5 of the proposed structures.", "known_errors": ["Against 9 binding energies of H, O and small molecules on Ru, Rh and Ir, derived from measurements, the mean absolute error was 0.33 eV (29% of the mean size) in rev-vdW-DF2, 0.49 (43%) in r²SCAN+rVV10, 0.33 (29%) in optB88-vdW and 0.29 (25%) in RPBE. In rev-vdW-DF2, all of them were too strong. RPBE's error is mostly that of NH₃ and two alkanes, which it binds too weakly or not at all. In rev-vdW-DF2, 7 differences between them of over 0.2 eV (0.61 on average) were 25% off, and 100% had the right sign. So rev-vdW-DF2 missed our pass mark (0.2 eV and 25%, with differences under 50% off and 85% right in sign). Trends between faces are barely tested. No measured case had a halogen, a precursor or a large ligand, or was on Mo or a compound.", "A random 75 early fragments were searched again, about three times as hard and from another seed. In rev-vdW-DF2 that found a state over 0.1 eV lower (3% of a mean formation energy) in 6 of them, by at most 0.8 eV. The larger ones among them had had about 50 to 65 starts on PET-MAD, where later ones have 112."], "first_starts_that_became_something_else_on_PET-MAD": {"CH3NC(CH3)NC* + H*": 2, "CH3NC(CH2)NCH* + H*": 1, "cyclo[C(CH3)N(CH3)CHN]*": 1}, "formation_energy_eV": {"reaction": "4 CH4(g) + 2 NH3(g) → CH3NC(CH3)NCH* + 7.5 H2(g)", "rev-vdW-DF2": 3.93, "r²SCAN+rVV10": 4.67, "optB88-vdW": 3.88, "RPBE": 6.17, "range": "2.29 eV, 49% of their mean size (0.79 eV without RPBE)", "signs": "agree"}, "in_rev-vdW-DF2": {"bonded": "C to 2 Co; N to 2 Co; N to 1 Co", "bonds_to_the_slab_Å": {"C1–Co(s)": [1.88, 2.06], "N3–Co(s)": [1.98, 2.0], "N9–Co(s)": [2.01]}, "own_bonds_Å": {"C1–N3": 1.37, "N3–C4": 1.4, "C4–C5": 1.49, "C4–N9": 1.3, "N9–C10": 1.45}, "bader_charge_e": -0.66, "bader_charges_e": {"C1": 0.1, "N3": -1.17, "C4": 0.99, "C5": 0.02, "N9": -1.13, "C10": 0.34}, "work_function_eV": {"clean": 5.21, "with_it": 3.6}, "d_band_centre_of_the_bonded_atoms_when_clean_eV": -1.39, "moment_of_the_cell_μB": {"clean": 106.89, "with_it": 105.25}, "largest_move_of_a_slab_atom_Å": 0.17, "wavenumbers_cm-1": "56 75 95 103 126 192 211 255 271 345 369 500 526 561 624 716 797 933 1003 1055 1080 1114 1170 1198 1273 1349 1381 1414 1419 1425 1442 1575 2910 2941 2958 2961 2995 2999 3063", "poses_and_their_eV_above_it_on_the_structures_mesh": [["C to 2 Co; N to 2 Co; N to 1 Co", 0.0], ["C to 2 Co; N to 2 Co (×2)", 0.17], ["C to 2 Co; N to 2 Co (×2); C to 1 Co", 0.21], ["C to 2 Co; N to 2 Co (×2); C to 1 Co", 0.26], ["C to 3 Co; N to 1 Co; C to 1 Co; N to 2 Co", 0.61]], "structure_Å": "C1 0.00 0.00 1.54; H2 0.00 -0.65 2.42; N3 0.74 1.16 1.58; C4 1.62 1.57 2.58; C5 1.33 1.15 3.98; H6 0.26 1.31 4.21; H7 1.93 1.68 4.72; H8 1.53 0.07 4.09; N9 2.62 2.28 2.14; C10 3.62 2.86 3.02; H11 3.84 3.89 2.67; H12 4.56 2.29 2.95; H13 3.30 2.91 4.07; Co(s) 1.43 0.08 0.05; Co(s) -1.14 0.06 0.04; Co(s) 0.18 2.27 0.04; Co(s) 2.74 2.31 0.14"}, "run_times": ["a search for a fragment's poses with the learned potential PET-MAD (77 atoms): 620 s on 16 vCPUs (Intel Xeon).", "relaxations with a learned potential, and not DFT (77 atoms): 29 s on one shared H100.", "rev-vdW-DF2 relaxation of a slab, 6 runs (64 to 77 atoms): 82 to 749 s each on 16 vCPUs (AMD EPYC, Intel Xeon).", "rev-vdW-DF2 single point on a slab, with a search for lower electronic states, 3 runs (64 to 77 atoms): 138 to 507 s each on 16 vCPUs (Intel Xeon).", "r²SCAN+rVV10 single point on a slab, with a search for lower electronic states, 2 runs (64 to 77 atoms): 241 to 883 s each on 16 vCPUs (AMD EPYC, Intel Xeon).", "optB88-vdW single point on a slab, with a search for lower electronic states, 2 runs (64 to 77 atoms): 150 to 277 s each on 16 vCPUs (AMD EPYC, Intel Xeon).", "RPBE single point on a slab, with a search for lower electronic states, 2 runs (64 to 77 atoms): 124 to 272 s each on 16 vCPUs (AMD EPYC, Intel Xeon).", "rev-vdW-DF2 force constants of an adsorbate by finite differences in the DFT code, 3 runs (77 atoms): 481 to 1,248 s each on 16 vCPUs (AMD EPYC, Intel Xeon)."]}